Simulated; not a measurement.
{"material": "amorphous Ge₄₄Se₅₆", "family": "selector and phase-change alloys", "design": {"base": "Se", "second": "Ge", "second_percent": 44, "third": null, "third_percent": 0, "fourth": null, "fourth_percent": 0}, "nominal_atomic_percent": {"Ge": 44.0, "Se": 56.0}, "method": "One cell of this glass, which learned potentials quenched from the melt and DFT then relaxed. One cell's values scatter about the glass's. The melts were cooled under a load, which was chosen to bring six trial glasses near their measured densities. So fast a quench leaves more disorder than a real glass has, and the composition may really crystallise or unmix. VASP then calculated the cells in r²SCAN+rVV10 at one k-point, without spin. A learned potential proposes how the ions follow a strain or a field, and directions in which it slides are pinned. That can leave one cell's modulus a fifth too high. The moduli are Voigt's averages, an upper bound. Neighbours are counted within 0.4 Å of the sum of their covalent radii but not across four-membered rings, and their means are over the atoms. The mean bond length averages each kind of bond's median. The formation energy is from the elements' crystals and molecules, with no correction. The electrons' responses are plain r²SCAN's. The spectrum is of independent electrons on a finer mesh, with the empty bands raised by HSE06's shift. Tauc's line is fitted where α is 100,000 to 400,000 per cm. The index is at 1550 nm, from that spectrum alone. The index leaves out the defects' absorption, below the Tauc gap or under 0.25 eV in r²SCAN. A nearly gapless cell's index can be a fifth from the others'.", "check_against_measurements": {"summary": "Against measurements on chalcogenide films and glasses, this method's mean error, and its root-mean-square error in a change, were: density 3% low and 4% (32 cases, and 1 with no value); Young's modulus 14% low and 20% (32 cases); index 7% high and 11% (18 cases); dielectric constant κ 4% high and 24% (8 cases, and 2 with no value); Tauc gap 22% low and 29% (27 cases). Over amorphous materials of all sorts, they were 1% high and 2% for 50 bond lengths, and 1% high and 13% for 53 coordination numbers. Between like materials the Tauc gap did no better than predicting no change. There were too few cases to judge dielectric constant κ. No formation energy or thermal conductivity was compared.", "properties": {"density": {"bar": "met", "least_change_taken_as_resolved": "10%"}, "Young's modulus": {"bar": "missed, with an error in a change of 20%, against a bar of 13% and 44% for predicting no change", "least_change_taken_as_resolved": "22%"}, "refractive index": {"bar": "missed, with an error in a change of 11%, against a bar of 3.5% and 22% for predicting no change", "least_change_taken_as_resolved": "13%"}, "mean bond length": {"bar": "missed, with an error in a change of 2.7% among films, against a bar of 2% and 22% for predicting no change", "least_change_taken_as_resolved": "4%"}, "mean coordination number": {"bar": "missed, with an error in a change of 13% (15% among films), against a bar of 10% and 69% for predicting no change", "least_change_taken_as_resolved": "17%"}}, "failed": {"Tauc gap, between like materials": "an error in a change of 29%, against a bar of 9% and 24% for predicting no change"}}, "atoms_in_the_cell": {"Ge": 44, "Se": 56}, "density_g_per_cm3": 4.625, "youngs_modulus_gpa": 27.141, "mean_coordination": 2.88, "mean_bond_length_angstrom": 2.452, "formation_energy_ev_per_atom": -0.158, "static_dielectric_constant": 16.336, "refractive_index": 3.055, "tauc_gap_ev": 1.135, "bulk_modulus_gpa": 19.42, "shear_modulus_gpa": 10.71, "electronic_dielectric_constant": 8.825, "hse06_gap_between_levels_at_gamma_ev": 1.318, "failures": [], "structure_from_the_learned_potential": {"cubic_cell_side_angstrom": 13.928, "positions_angstrom": {"Ge": [[1.495, 1.818, 4.957], [10.419, 12.441, 2.26], [11.279, 6.943, 11.631], [11.736, 10.091, 9.736], [0.625, 5.967, 6.641], [13.879, 4.106, 0.108], [2.275, 1.18, 12.428], [1.633, 4.895, 2.992], [0.997, 7.466, 12.038], [12.771, 9.432, 5.625], [13.366, 13.749, 9.417], [3.087, 0.439, 8.017], [5.845, 13.485, 4.98], [10.838, 13.903, 9.476], [5.231, 12.721, 10.938], [8.695, 3.519, 5.373], [6.874, 8.023, 10.981], [1.369, 3.317, 9.57], [4.865, 1.551, 13.361], [12.349, 12.447, 0.777], [1.45, 12.832, 1.127], [4.413, 5.096, 5.655], [0.037, 12.578, 7.002], [10.478, 8.866, 3.491], [6.755, 4.427, 6.621], [9.989, 5.352, 8.237], [8.323, 6.022, 2.584], [4.538, 10.8, 8.165], [10.493, 4.321, 0.234], [4.994, 13.762, 2.623], [8.36, 11.293, 10.599], [11.42, 12.181, 12.448], [4.894, 1.26, 6.614], [6.428, 10.141, 2.706], [7.936, 12.83, 13.789], [4.107, 9.145, 11.589], [3.344, 5.232, 0.134], [4.042, 9.258, 4.673], [7.008, 5.026, 13.3], [3.589, 8.123, 7.66], [9.249, 1.209, 6.228], [12.755, 6.697, 9.57], [11.265, 12.351, 4.572], [11.98, 5.614, 3.023]], "Se": [[10.1, 10.243, 12.167], [8.393, 7.647, 4.244], [3.895, 2.648, 4.896], [10.043, 11.745, 8.711], [0.919, 7.953, 9.72], [11.805, 4.521, 12.237], [13.551, 11.687, 4.487], [11.356, 7.519, 7.823], [4.721, 7.175, 10.4], [8.179, 6.149, 11.602], [7.927, 9.2, 9.285], [8.192, 3.683, 3.07], [11.507, 0.486, 5.773], [5.424, 7.778, 5.94], [6.836, 0.649, 12.28], [8.178, 13.239, 5.262], [2.251, 3.21, 1.45], [13.865, 1.675, 10.923], [0.292, 4.082, 4.81], [2.619, 12.266, 7.056], [13.37, 4.558, 8.436], [5.001, 3.96, 12.521], [10.258, 0.214, 11.811], [10.247, 6.547, 1.156], [2.716, 13.164, 3.134], [10.313, 10.368, 5.591], [5.794, 12.084, 1.141], [10.602, 4.7, 5.9], [7.579, 6.166, 7.904], [3.538, 6.113, 3.655], [13.626, 0.516, 1.037], [4.041, 9.28, 2.381], [13.302, 11.809, 11.011], [3.723, 0.848, 10.32], [5.767, 11.039, 5.212], [8.487, 3.195, 13.619], [12.929, 8.087, 13.053], [6.066, 12.671, 8.598], [13.533, 10.321, 7.825], [9.367, 10.387, 1.842], [2.941, 5.436, 7.524], [9.075, 0.318, 1.594], [1.603, 5.116, 12.194], [6.434, 6.431, 1.19], [2.589, 8.662, 13.316], [0.134, 10.839, 1.135], [9.225, 1.521, 8.609], [3.137, 10.829, 10.265], [6.193, 9.602, 12.657], [1.164, 1.761, 7.479], [6.082, 2.68, 8.088], [2.058, 9.181, 5.836], [5.556, 1.921, 1.73], [0.21, 6.295, 1.659], [2.59, 12.751, 13.019], [11.745, 3.322, 1.974]]}}, "structure_relaxed_by_dft": {"cubic_cell_side_angstrom": 13.985, "positions_angstrom": {"Ge": [[1.486, 1.751, 5.031], [10.411, 12.507, 2.275], [11.309, 6.911, 11.618], [11.742, 10.17, 9.816], [0.685, 5.919, 6.69], [13.979, 4.072, 0.122], [2.175, 1.279, 12.434], [1.646, 4.876, 3.034], [0.975, 7.476, 12.076], [12.78, 9.431, 5.676], [13.492, 13.728, 9.464], [3.086, 0.371, 8.101], [5.886, 13.519, 4.937], [10.959, 0.009, 9.497], [5.319, 12.857, 11.015], [8.694, 3.556, 5.393], [6.95, 8.085, 11.063], [1.421, 3.304, 9.605], [4.865, 1.561, 13.41], [12.372, 12.608, 0.835], [1.456, 12.934, 1.08], [4.376, 4.931, 5.733], [0.036, 12.656, 6.974], [10.465, 8.821, 3.585], [6.749, 4.407, 6.665], [10.008, 5.388, 8.253], [8.319, 6.067, 2.623], [4.54, 10.862, 8.219], [10.497, 4.355, 0.266], [5.023, 13.802, 2.575], [8.374, 11.405, 10.641], [11.451, 12.309, 12.548], [4.908, 1.136, 6.67], [6.583, 10.222, 2.64], [7.939, 12.878, 13.78], [4.111, 9.189, 11.619], [3.36, 5.298, 0.161], [4.166, 9.305, 4.641], [7.02, 5.057, 13.366], [3.546, 8.296, 7.64], [9.304, 1.259, 6.241], [12.812, 6.649, 9.577], [11.265, 12.363, 4.575], [12.015, 5.635, 3.053]], "Se": [[10.11, 10.37, 12.21], [8.27, 7.722, 4.251], [3.902, 2.594, 4.923], [10.093, 11.848, 8.755], [0.879, 7.932, 9.74], [11.798, 4.506, 12.298], [13.533, 11.676, 4.471], [11.431, 7.512, 7.821], [4.807, 7.257, 10.399], [8.281, 6.244, 11.756], [8.057, 9.244, 9.379], [8.137, 3.731, 3.103], [11.532, 0.466, 5.752], [5.444, 7.853, 6.038], [6.871, 0.687, 12.271], [8.205, 13.299, 5.383], [2.317, 3.24, 1.438], [13.933, 1.663, 10.956], [0.298, 4.032, 4.852], [2.624, 12.26, 7.118], [13.428, 4.506, 8.468], [4.999, 4.008, 12.589], [10.339, 0.283, 11.825], [10.294, 6.593, 1.213], [2.748, 13.186, 3.096], [10.299, 10.365, 5.61], [5.768, 12.153, 1.037], [10.575, 4.821, 5.879], [7.545, 6.121, 8.017], [3.517, 6.104, 3.803], [13.719, 0.608, 1.052], [4.297, 9.174, 2.339], [13.318, 11.845, 11.084], [3.745, 0.922, 10.367], [5.884, 11.084, 5.165], [8.473, 3.216, 13.756], [12.925, 8.084, 13.049], [6.089, 12.745, 8.616], [13.528, 10.406, 7.843], [9.743, 10.314, 1.704], [2.981, 5.377, 7.628], [8.961, 0.271, 1.648], [1.624, 5.138, 12.267], [6.439, 6.457, 1.213], [2.55, 8.728, 13.33], [0.108, 10.968, 1.087], [9.373, 1.601, 8.622], [3.126, 10.848, 10.289], [6.19, 9.627, 12.738], [1.154, 1.708, 7.556], [6.095, 2.613, 8.095], [2.121, 9.337, 5.719], [5.651, 1.903, 1.715], [0.248, 6.276, 1.653], [2.546, 12.888, 13.007], [11.726, 3.34, 2.016]]}}, "run_times": ["melt and quench on a learned NEP in LAMMPS, and an anneal on PET-MAD-S 1.6, 6 runs (100 atoms): 723 to 1,231 s each on 4 vCPUs (AMD EPYC, Intel Xeon).", "r²SCAN+rVV10 relaxation in VASP, 6 runs (100 atoms): 414 to 1,139 s each on 16 vCPUs (AMD EPYC, Intel Xeon).", "r²SCAN response to a field in VASP, 4 runs (100 atoms): 1,394 to 2,604 s each on 16 vCPUs (AMD EPYC, Intel Xeon).", "r²SCAN+rVV10 force constants in VASP, 4 runs (100 atoms): 352 to 466 s each on 16 vCPUs (Intel Xeon).", "r²SCAN+rVV10 elastic constants in VASP, 6 runs (100 atoms): 584 to 890 s each on 16 vCPUs (AMD EPYC, Intel Xeon).", "HSE06 levels in VASP, 4 runs (100 atoms): 144 to 190 s each on 16 vCPUs (AMD EPYC, Intel Xeon).", "r²SCAN optical spectrum in VASP, 4 runs (100 atoms): 378 to 600 s each on 16 vCPUs (AMD EPYC, Intel Xeon)."]}